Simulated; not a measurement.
{"formula": "In2AlAs3", "space_group": "I-4m2", "property": "orbital make-up of the electronic states", "method": {"name": "r²SCAN+rVV10, with Löwdin's projections of the states", "program": "our DFT code", "known_error": "In our tests on 61 crystals, our DFT code and VASP agreed within 0.05 eV on a centre and 1 point on a share nine times in ten, but another choice of orbitals often changes a share by 10 to 60% of itself, and typically moves a centre by 0.1 eV, or by 0.3 for an early metal's d and 0.7 for a metal's p."}, "notes": ["Our DFT code projects the states on free atoms' orbitals, made orthogonal by Löwdin's method, and our own script averages over energy, so counts and shares are approximate.", "A shell's centre is the mean energy of the middle 80% of its filled states, over all its element's atoms, and its marks are the means around their 10% and 90% points. Its count includes its share of the bonds, so a formally empty shell has one too.", "Energies are from the valence-band top, and states are counted down to −17 eV. A shell may have gaps between its marks, so its centre is a mean and needn't be a level. Weight in a distant band can pull a mark far out, and the centre too.", "The shares of the highest filled and the lowest empty state are means over any states that are degenerate with them. Those within 0.3 eV can differ, since a flatter band nearby can outweigh that state.", "The rest of the states lies in shells that aren't named, such as most elements' outer s, or in no orbital, as between the atoms.", "These states are calculated without spin–orbit coupling, which would split In 5p."], "caution": "Some of these results are doubtful; see the notes after them.", "values": {"filled_shells": {"In 5s": {"electrons_per_atom": 1.0, "centre_eV": -5.86, "lower_mark_eV": -11.1, "upper_mark_eV": -3.1}, "In 5p": {"electrons_per_atom": 1.7, "centre_eV": null, "lower_mark_eV": null, "upper_mark_eV": -1.1}, "Al 3p": {"electrons_per_atom": 1.7, "centre_eV": null, "lower_mark_eV": null, "upper_mark_eV": -1.5}, "As 4s": {"electrons_per_atom": 1.5, "centre_eV": -10.73, "lower_mark_eV": -12.1, "upper_mark_eV": -7.3}, "As 4p": {"electrons_per_atom": 3.8, "centre_eV": -2.64, "lower_mark_eV": -5.5, "upper_mark_eV": -0.9}}, "shares_within_0.3_eV_of_the_valence_band_top_percent": {"As 4p": 86, "In 5p": 10, "Al 3p": 1, "the rest": 2}, "shares_within_0.3_eV_of_the_conduction_band_bottom_percent": {"In 5s": 38, "As 4s": 31, "As 4p": 12, "In 5p": 3, "Al 3p": 1, "the rest": 16}, "shares_of_the_highest_filled_state_percent": {"As 4p": 90, "In 5p": 7, "Al 3p": 1, "the rest": 3}, "shares_of_the_lowest_empty_state_percent": {"In 5s": 43, "As 4s": 36, "As 4p": 2, "the rest": 18}}, "structure": {"cell": {"a": 4.196, "c": 17.837}, "sites": [["In", "4e", 0, 0, 0.3374], ["Al", "2a", 0, 0, 0], ["As", "2c", 0, 0.5, 0.25], ["As", "4f", 0, 0.5, 0.5742]], "relaxed_in": "r²SCAN+rVV10", "starting_structure": "a calculated one, made by putting other elements into a structure from the Materials Project or the Crystallography Open Database and relaxing it with the learned potential PET-OMat"}, "ground_state": {"method": "r²SCAN+rVV10", "program": "our DFT code", "energy_above_hull_meV_per_atom": 13, "magnetic_order": "none"}, "notes_on_the_results": {"notes": ["Part of In 5p lies far down, among the s bands, which pull its lower mark down to −10.9 eV, and can pull its centre too, which comes out at −4.08 eV, so neither is given as a value.", "Part of Al 3p lies far down, among the s bands, which pull its lower mark down to −11.0 eV, and can pull its centre too, which comes out at −4.62 eV, so neither is given as a value.", "At the conduction-band bottom the band is so light that few k-points lie near it, so the shares within 0.3 eV of it may be off by 10 points.", "The remaining notes are on the crystal's structure and ground state.", "At its size, the gap in r²SCAN+rVV10 is typically 20 to 40% too narrow, by our tests, and can be under half the real one."]}, "run_times": {"this_property": ["Our DFT code, r²SCAN+rVV10 single point with density of states (6 atoms, 7×7×7 k-mesh, 14×14×14 k-mesh for the density of states): 20 s on 16 vCPUs (AMD EPYC)."]}}